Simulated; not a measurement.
{"film": "amorphous Si₂N₂O", "guest": "Ga", "charge": "+1", "method": "Plane-wave PAW DFT in our DFT code, at Γ, in fixed periodic cells with one added atom of the guest. Many starts were proposed by a learned potential, and r²SCAN found every structure here, with a cutoff of 330 eV, coarse grids and a held total spin. Energies are single points at those structures, with a free spin and the program's search for lower electronic states, in r²SCAN, r²SCAN+rVV10 and PBEsol at 570 eV, and in HSE06 and DD-PBE0 at 510 eV. (The cutoffs are smooth, and the program's warnings quote their upper ends, 10% higher.) Another method may prefer another site, spin or path than r²SCAN's. DD-PBE0 is PBE0 with 1/ε∞ of exact exchange, here 0.3. A full shell with a wide gap was tested for a magnetic state only in r²SCAN. There is no spin–orbit coupling, and no thermal or zero-point term. A cell's highest filled and lowest empty Kohn–Sham levels are given where they lie at the guest, shifted for its images, which can put them outside the gap.", "cells": "The film is modelled by 6 periodic cells, with no surface, which were chosen from 32 for a low energy, a wide gap and few dangling bonds. First the learned potential PET-MAD-S 1.6 quenched 1 from the melt at a median rate of about 60 K/ps, with springs to keep hot anions from pairing; learned NEP potentials quenched 5 from the melt at a median rate of about 4 K/ps and a chosen density, with springs against gas molecules, and the learned PET-MAD-S 1.6 annealed those. r²SCAN, in an earlier build of our DFT code, then aged each by keeping whichever of over 100 local disturbances lowered it, and r²SCAN+rVV10 relaxed it to zero stress. This record uses 3 of them.", "check_against_measurements": "This film and charge haven't been checked. In the method's main check, which it missed, singly charged ions' barriers in SiO₂ and As₂Se₃ were about a quarter too low. Six looser comparisons were from 56% too low to 31% too high, and four disputed or doubtful measurements were missed by factors of 2 to 9.", "known_errors": "Cells' barriers scatter by a median 21% of their mean. A missed chain leaves a barrier too high, and a missed site too low. Searched twice as hard from another seed, 11 barriers under 2.8 eV moved by a mean of 7% (37% at worst). Higher ones are usually too high: 11 moved by a mean of 12% (39% at worst), mostly downwards. The RPA, at r²SCAN's structures, differed from 113 full shells' barriers by a mean of 4%, and VASP's r²SCAN from 14 barriers by 1%. In cells four times as large, 9 barriers at charge +1 moved by a mean of 1.4%, and 3 other saddles weren't found again. Real films have rarer and deeper traps, and other defects, than a few small cells do.", "film_alone": {"atoms_in_a_cell": {"N": 44, "O": 22, "Si": 44}, "density_g_per_cm3": 2.84, "r²SCAN_permittivity_at_Γ_as_a_median_of_three_cells": {"static": 6.3, "optical": 3.3}, "gap_at_Γ_eV": {"r²SCAN": 3.74, "r²SCAN+rVV10": 3.68, "PBEsol": 3.19, "HSE06": 4.68, "DD-PBE0": 5.89}, "flaws_summed_over_these_cells": {"O with 3 bonds": 1, "Si with 5 bonds": 1, "N with 4 bonds": 1, "N with 2 bonds": 1}}, "definitions": "A cell's barrier is the highest top on the lowest chain of hops found that takes the guest from its lowest site to a site at least 10 Å away, and counts from the lowest site. The search, in r²SCAN, pulled the guest from the low sites in many directions, ran elastic bands between some of them, converged the saddles that mattered, and relaxed to both sides of each. The other methods were run only at the first site and r²SCAN's one or two highest tops, so they can miss their own highest. It's that atom's own barrier, with no field and no other defect. The charge is the whole cell's, and the barrier has no correction for its images. The film's strain energy is that of its atoms as they stand, with the guest taken away, over the untouched film. Its lasting change compares the last site with the first, each emptied and relaxed. Two of the film's atoms count as bonded up to 0.33 Å over their covalent radii's sum, unless both are Si, Ge, B or P and they share two or more N, O or C neighbours. A bond is listed as broken or made only if their distance also changes by over 0.5 Å, and a metal's contacts with metals, Si or Ge aren't listed.", "this_charge's_mean_energy_over_the_stablest_at_mid-gap_eV": {"r²SCAN": 0.0, "HSE06": 0.0}, "mean_barrier_eV": {"PBEsol": 2.62, "HSE06": 3.01, "DD-PBE0": 3.06}, "methods_spread_percent_of_r²SCAN's": 15, "methods_agree_on_the_cells'_order": true, "rates": {"about": "log₁₀ of the rate a second of such a move, from each method's mean barrier, with an assumed prefactor of 10¹³ a second, no field, and the film and the charge unchanged. An error of 0.2 eV is 1.5 powers of ten at 400 °C.", "100 °C": {"r²SCAN": -26.7, "r²SCAN+rVV10": -26.7, "PBEsol": -22.4, "HSE06": -27.7, "DD-PBE0": -28.3, "r²SCAN's_slowest_and_fastest_cells": [-31.7, -23.5]}, "400 °C": {"r²SCAN": -9.0, "r²SCAN+rVV10": -9.0, "PBEsol": -6.6, "HSE06": -9.5, "DD-PBE0": -9.9, "r²SCAN's_slowest_and_fastest_cells": [-11.8, -7.2]}}, "by_cell": {"cell 1": {"search": "22 paths that a learned potential proposed, 224 pulls and 14 bands met 54 sites and 39 converged saddles, in 8,224 force calls, of which the last 3,722 gained little or nothing.", "barrier_eV": {"r²SCAN+rVV10": 2.72, "PBEsol": 2.35, "HSE06": 2.66, "DD-PBE0": 2.69}, "r²SCAN": {"lowest_site": {"film's_bonds_changed": "none", "neighbours_Å": "O 2.39, O 2.45", "guest's_Bader_charge_e": 0.84, "cell's_moment_μB": 0, "lowest_empty_level": {"over_the_film's_valence_edge_eV": 3.51, "share_on_the_guest": 0.5}, "film's_strain_energy_eV": 0.25}, "highest_top": {"distance_from_the_lowest_site_Å": 7.3, "film's_bonds_changed_since_then": "none", "neighbours_Å": "N 2.20, O 2.30, O 2.43, Si 2.79", "guest's_Bader_charge_e": 0.72, "cell's_moment_μB": 0, "highest_filled_level": {"over_the_film's_valence_edge_eV": -0.33, "share_on_the_guest": 0.37}, "lowest_empty_level": {"over_the_film's_valence_edge_eV": 3.18, "share_on_the_guest": 0.4}, "film's_strain_energy_eV": 0.94, "atoms_within_3.6_Å_of_the_guest_xyz": "N -2.17 0.16 -0.34; O -0.82 -1.94 -0.92; O 2.35 0.50 -0.35; Si -1.87 -0.95 -1.70; Si 2.04 1.65 0.84; Si -2.36 -0.31 1.38; Si 0.05 1.64 2.26; O -1.52 -1.65 1.72; N 1.50 0.74 2.31; N -1.59 1.06 2.12; N 0.59 2.67 0.95; Si 0.63 -2.71 -0.88; Si 2.54 -0.34 -1.80; N -1.06 -0.17 -3.03; N 1.89 -1.97 -1.80; O 1.04 -3.13 0.62; Si -2.95 1.67 -0.77; O 1.68 0.29 -3.05"}, "hops": [{"top_eV": 2.53, "neighbours_at_the_top_Å": "O 1.93, N 2.15, Si 2.44, Si 2.83", "next_site_eV": 1.05, "neighbours_there_Å": "N 2.18", "guest_moves_Å": 5.9, "film's_largest_move_Å": 0.2, "lesser_sites_passed": 2}, {"neighbours_at_the_top_Å": "N 2.20, O 2.30, O 2.43, Si 2.79", "next_site_eV": 0.67, "neighbours_there_Å": "N 2.38", "guest_moves_Å": 4.9, "film's_largest_move_Å": 0.2}, {"top_eV": 1.01, "neighbours_at_the_top_Å": "O 2.08, O 2.37, N 2.39", "next_site_eV": 0.0, "neighbours_there_Å": "O 2.39, O 2.45", "guest_moves_Å": 4.2, "film's_largest_move_Å": 0.1, "lesser_sites_passed": 1}], "film's_bonds_changed_at_the_end": "none", "lasting_change_in_the_film_eV": 0.0}}, "cell 2": {"search": "3 paths that a learned potential proposed, 371 pulls (42 of them drawing together atoms of the film that had lost a bond) and 11 bands met 47 sites and 20 converged saddles, in 10,420 force calls, of which the last 7,285 gained little or nothing.", "barrier_eV": {"r²SCAN": 2.8, "r²SCAN+rVV10": 2.8, "PBEsol": 2.41, "HSE06": 2.83, "DD-PBE0": 2.86}, "r²SCAN": {"lowest_site": {"film's_bonds_changed": {"broken": {"Si–N": 1, "Si–O": 2}, "made": {"Si–Si": 1}}, "neighbours_Å": "O 1.76, O 1.82, N 1.83", "cell's_moment_μB": 0, "lowest_empty_level": {"over_the_film's_valence_edge_eV": 2.82, "share_on_the_guest": 0.3}, "film's_strain_energy_eV": 6.57, "atoms_within_3.6_Å_of_the_guest_xyz": "O -0.42 -0.48 1.64; O -0.39 0.51 -1.70; N 1.82 -0.06 -0.18; O 0.42 -1.88 -2.12; Si 0.29 -0.42 -2.86; Si 2.49 0.70 -1.53; Si 2.87 -0.68 1.03; Si -0.67 -1.86 2.51; N -3.00 1.07 -0.73; N 0.57 -3.38 0.10; O 2.47 0.12 2.38"}, "highest_top": {"distance_from_the_lowest_site_Å": 6.8, "film's_bonds_changed_since_then": {"broken": {"Si–N": 1, "Si–Si": 1}, "made": {"Si–N": 1, "Si–O": 2}}, "neighbours_Å": "O 1.95, N 1.98, Si 2.46", "guest's_Bader_charge_e": 0.81, "cell's_moment_μB": 0, "highest_filled_level": {"over_the_film's_valence_edge_eV": -0.17, "share_on_the_guest": 0.36}, "lowest_empty_level": {"over_the_film's_valence_edge_eV": 1.58, "share_on_the_guest": 0.34}, "film's_strain_energy_eV": 2.49, "atoms_within_3.6_Å_of_the_guest_xyz": "O -1.94 -0.14 -0.05; N 0.39 0.03 1.93; Si 1.34 2.06 0.13; Si 2.01 -0.46 1.63; N 2.50 0.85 0.55; O 1.93 -1.86 0.74; N 0.76 2.49 -1.45; Si -2.61 1.03 -1.07; Si -2.56 -1.43 0.75; Si -0.74 -0.51 3.06; N -1.65 -1.69 2.15; N -2.10 2.65 -0.66; N 2.72 0.72 -2.21"}, "hops": [{"top_eV": 2.12, "neighbours_at_the_top_Å": "O 1.87, N 1.92, O 2.18", "next_site_eV": 0.03, "neighbours_there_Å": "O 2.11, O 2.44", "guest_moves_Å": 1.1, "film's_largest_move_Å": 0.9}, {"top_eV": 2.49, "neighbours_at_the_top_Å": "N 1.91, Si 2.88", "next_site_eV": 1.19, "neighbours_there_Å": "N 1.89, O 2.25, Si 2.32, O 2.38", "guest_moves_Å": 5.8, "film's_largest_move_Å": 0.7}, {"top_eV": 2.8, "neighbours_at_the_top_Å": "O 1.95, N 1.98, Si 2.46", "next_site_eV": 0.65, "neighbours_there_Å": "O 2.48", "guest_moves_Å": 3.9, "film's_largest_move_Å": 0.7}, {"top_eV": 2.39, "neighbours_at_the_top_Å": "O 2.19, N 2.46, N 2.52, Si 2.73", "next_site_eV": 0.95, "neighbours_there_Å": "O 2.31", "guest_moves_Å": 5.1, "film's_largest_move_Å": 0.1}], "film's_bonds_changed_at_the_end": {"broken": {"Si–Si": 1}, "made": {"Si–N": 1, "Si–O": 2}}, "lasting_change_in_the_film_eV": 0.0}}, "cell 3": {"search": "5 paths that a learned potential proposed, 360 pulls (61 of them drawing together atoms of the film that had lost a bond) and 15 bands met 65 sites and 23 converged saddles, in 11,011 force calls, of which the last 7,262 gained little or nothing.", "barrier_eV": {"r²SCAN+rVV10": 3.29, "PBEsol": 3.12, "HSE06": 3.55, "DD-PBE0": 3.64}, "r²SCAN": {"lowest_site": {"film's_bonds_changed": {"broken": {"Si–N": 4, "Si–O": 2}, "made": {"Si–N": 2, "Si–O": 2, "Si–Si": 1}}, "neighbours_Å": "N 1.83, N 1.84, N 1.86", "guest's_Bader_charge_e": 1.69, "cell's_moment_μB": 0, "lowest_empty_level": {"over_the_film's_valence_edge_eV": 2.36, "share_on_the_guest": 0.12}, "film's_strain_energy_eV": 5.99, "atoms_within_3.6_Å_of_the_guest_xyz": "N 0.69 1.40 0.94; N 0.89 -1.60 -0.20; N -1.50 0.48 -0.99; Si -2.64 1.10 0.09; N 2.93 0.16 0.02; Si 2.36 1.28 1.28; Si 2.52 -1.53 0.41; Si -1.15 1.21 -2.47; Si 0.34 -2.75 -1.33; Si -0.25 2.72 1.47; Si 0.30 -0.52 -3.12; N -0.62 -1.90 -2.47; N -2.99 -0.15 1.24; N -1.91 2.46 1.00; O -0.16 2.49 -2.19; N 1.82 0.23 -2.84; Si 2.99 0.82 -1.67"}, "highest_top": {"distance_from_the_lowest_site_Å": 9.7, "film's_bonds_changed_since_then": {"broken": {"Si–N": 3, "Si–O": 2, "Si–Si": 1}, "made": {"Si–N": 4, "Si–O": 2}}, "neighbours_Å": "O 2.06, O 2.07, O 2.35, Si 2.37, N 2.51", "guest's_Bader_charge_e": 0.77, "cell's_moment_μB": 0, "lowest_empty_level": {"over_the_film's_valence_edge_eV": 1.44, "share_on_the_guest": 0.29}, "film's_strain_energy_eV": 2.15, "atoms_within_3.6_Å_of_the_guest_xyz": "O 1.69 -1.15 0.26; O 1.20 1.20 1.18; O -0.34 -1.95 1.26; Si -1.53 1.81 -0.15; N -2.27 -0.18 1.07; Si 2.25 -0.05 1.44; Si 0.79 -2.58 0.26; Si 1.35 2.57 0.05; O -2.33 1.10 -1.35; N -0.27 2.82 -0.74; Si -1.96 -1.72 1.53; Si -2.12 -0.25 -2.25; N -0.61 -0.72 -3.02; O -2.52 -1.52 -1.37; N 0.12 -3.02 -1.29; N 2.45 2.05 -1.00"}, "hops": [{"top_eV": 2.45, "neighbours_at_the_top_Å": "N 1.94, N 2.29, N 2.42, N 2.52", "next_site_eV": 1.09, "neighbours_there_Å": "N 2.12, N 2.40, N 2.47", "guest_moves_Å": 1.6, "film's_largest_move_Å": 1.7, "lesser_sites_passed": 1}, {"top_eV": 2.49, "neighbours_at_the_top_Å": "N 2.49", "next_site_eV": 0.57, "neighbours_there_Å": "N 1.98, N 2.23, Si 2.84", "guest_moves_Å": 4.0, "film's_largest_move_Å": 1.4, "lesser_sites_passed": 2}, {"top_eV": 2.93, "neighbours_at_the_top_Å": "N 1.80, O 2.17, N 2.23, Si 2.27", "next_site_eV": 2.63, "neighbours_there_Å": "N 1.88, N 1.98, Si 2.30, O 2.47", "guest_moves_Å": 2.6, "film's_largest_move_Å": 0.6}, {"top_eV": 2.8, "neighbours_at_the_top_Å": "N 1.90, O 2.24, N 2.25, Si 2.33, O 2.36", "next_site_eV": 1.34, "neighbours_there_Å": "N 2.13, O 2.36, N 2.46", "guest_moves_Å": 1.6, "film's_largest_move_Å": 0.7}, {"neighbours_at_the_top_Å": "O 2.06, O 2.07, O 2.35, Si 2.37, N 2.51", "next_site_eV": 2.63, "neighbours_there_Å": "N 2.04, O 2.10, O 2.13, O 2.14, Si 2.26", "guest_moves_Å": 3.3, "film's_largest_move_Å": 0.7}], "film's_bonds_changed_at_the_end": {"broken": {"Si–N": 3, "Si–O": 2, "Si–Si": 1}, "made": {"Si–N": 4, "Si–O": 2}}, "lasting_change_in_the_film_eV": -5.49}}}, "doubts": ["Some of these results are doubtful; see the notes after them."], "notes_on_the_results": {"doubts": ["At the lowest site in cell 2, the guest binds to or undoes a flaw of the cell's own (Si with 5 bonds), which may hold some of the charge, and may be rarer in a real film.", "At the lowest site in cell 3, the guest binds to or undoes a flaw of the cell's own (N with 2 bonds), which may hold some of the charge, and may be rarer in a real film."]}, "run_times": ["further relaxations at one charge, in r²SCAN at the searches' cutoff, in our DFT code, 3 runs (111 atoms): 1,103 to 2,160 s each on 8 vCPUs (Intel Xeon).", "a stretch of the search for hops, in r²SCAN at the searches' cutoff, in our DFT code, 9 runs (111 atoms): 456 to 7,579 s each on 16 vCPUs (AMD EPYC, Intel Xeon).", "searches for saddles and their ends with a learned potential, and not DFT, 6 runs (111 atoms): 456 to 670 s each on one shared H100.", "saddles from proposed paths, in r²SCAN at the searches' cutoff, in our DFT code, 3 runs (111 atoms): 548 to 3,939 s each on 8 vCPUs (AMD EPYC).", "bands that could complete a lower chain, in r²SCAN at the searches' cutoff, in our DFT code, 3 runs (111 atoms): 31 to 36 s each on one H100.", "single points in r²SCAN, with the search for lower states, in our DFT code, 9 runs (110 to 111 atoms): 206 to 1,491 s each on 8 vCPUs (AMD EPYC, Intel Xeon).", "single points in r²SCAN, then r²SCAN+rVV10, then PBEsol, with the search for lower states, in our DFT code, 7 runs (111 atoms): 89 to 433 s each on 8 vCPUs (AMD EPYC, Intel Xeon).", "single points in HSE06, then DD-PBE0, with the search for lower states, in our DFT code, 7 runs (111 atoms): 14 to 19 s each on one H100.", "relaxations of the film with the guest taken out, in r²SCAN at the searches' cutoff, in our DFT code, 3 runs (110 atoms): 128 to 486 s each on 4 vCPUs (AMD EPYC 9755, Intel Xeon)."]}